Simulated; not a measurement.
{"formula": "GeS2", "space_group": "P2_1/c", "property": "a calculation that gave no result", "of": "a U for most anions' p and metals' d shells, and the gap", "method": {"name": "ACBN0, starting from the crystal as relaxed in r²SCAN+rVV10", "program": "Octopus 16.4", "in_general": "ACBN0 gives most anions' p shells and most metals' filled or filling d shells a U, from their Hartree–Fock energy, self-consistently in PBEsol without spin–orbit coupling. Its orbitals aren't orthogonalised, which can change gaps by 1 eV. A magnet starts from its ground state's order, and its orbitals' states aren't searched. On 67 crystals, four magnetic, our tests missed measured gaps by 0.5 eV on average, and by up to 2.4. Our own scripts read the gaps from them."}, "notes": ["Its times may leave out other runs that it had begun."], "structure": {"cell": {"a": 6.719, "b": 16.122, "c": 11.445, "beta": 90.79}, "sites": [["Ge", "4e", 0.1576, 0.1527, 0.279], ["Ge", "4e", 0.1734, 0.6925, 0.7761], ["Ge", "4e", 0.329, 0.1516, 0.7208], ["Ge", "4e", 0.3399, 0.5026, 0.7045], ["S", "4e", 0.0731, 0.1691, 0.5998], ["S", "4e", 0.1686, 0.6772, 0.2133], ["S", "4e", 0.1763, 0.6091, 0.622], ["S", "4e", 0.2213, 0.0364, 0.3779], ["S", "4e", 0.2727, 0.1129, 0.1053], ["S", "4e", 0.3293, 0.2442, 0.8633], ["S", "4e", 0.3332, 0.0257, 0.8006], ["S", "4e", 0.4202, 0.6677, 0.9019]], "relaxed_in": "r²SCAN+rVV10", "starting_structure": "a measured one from the Crystallography Open Database"}, "notes_on_the_results": {"notes": ["The calculation was stopped at our limit on time or memory, which doesn't show that ACBN0 fails here."]}, "run_times": {"this_calculation": ["Octopus, PBEsol ACBN0 self-consistent DFT+U ground state, unfinished (48 atoms, 2×2×2 k-mesh, 40×68×96 real-space grid): 5.8 h on 32 vCPUs (Intel Xeon)."]}}